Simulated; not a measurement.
{"formula": "Ba2Sr3CaTe6", "space_group": "C2/m", "property": "Bader charges", "method": {"name": "r²SCAN+rVV10, with Bader's analysis of the density", "program": "our DFT code", "known_error": "In our tests on over 100 crystals, our DFT code's and VASP's mean charges of an element differed by 0.01 e in the median, and by about 0.3 e at most, in perchlorates, where our DFT code's match a calculation with all the electrons."}, "notes": ["A Bader charge is not an oxidation state: in a salt it's usually smaller, and in an alloy it also counts how the atoms share the space.", "Our own script averages the atoms' charges, and gives any maximum of the density on a bond between two like atoms of a non-metal or metalloid to those atoms.", "The values leave out spin–orbit coupling.", "The remaining notes are on the crystal's structure and ground state.", "The gap in r²SCAN+rVV10 is typically 20 to 30% too narrow, by our tests.", "With spin–orbit coupling a gap in r²SCAN+rVV10 is usually too narrow, so it needn't be nearer the real one than the gap without."], "structure": {"cell": {"a": 20.764, "b": 4.764, "c": 9.545, "beta": 103.29}, "sites": [["Ba", "4i", 0.3351, 0, 0.1694], ["Sr", "2a", 0, 0, 0], ["Sr", "4i", 0.3324, 0, 0.6644], ["Ca", "2c", 0, 0, 0.5], ["Te", "4i", 0.163, 0, 0.5723], ["Te", "4i", 0.1637, 0, 0.0914], ["Te", "4i", 0.4962, 0, 0.7387]], "relaxed_in": "r²SCAN+rVV10", "starting_structure": "a calculated one from the Alexandria database"}, "values": {"mean_charges_e": {"Ba": 1.39, "Sr": 1.49, "Ca": 1.51, "Te": -1.46}, "mean_basin_volumes_Å3": {"Ba": 28.5, "Sr": 20.9, "Ca": 16.1, "Te": 53.9}}, "ground_state": {"method": "r²SCAN+rVV10", "program": "our DFT code", "energy_above_hull_meV_per_atom": 24, "magnetic_order": "none"}, "run_times": {"this_property": ["Our DFT code, r²SCAN+rVV10 single point with Bader charges (12 atoms, 96 k-points): 18 s on 16 vCPUs (AMD EPYC)."]}}